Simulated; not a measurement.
{"formula": "CaMg3Ga", "space_group": "P2_1/m", "property": "electric field gradients and quadrupole couplings", "method": {"name": "r²SCAN", "program": "dft", "known_error": "In our tests on 74 crystals, 83 quadrupole couplings of various elements lay typically 10% from the measured ones, and within 25% four times in five, though small ones can be far off."}, "notes": ["The gradients are for atoms at rest. Vzz is the tensor's principal value of largest size. A coupling is the size of eQVzz/h, for the isotope's tabulated quadrupole moment Q (Stone, IAEA, INDC(NDS)-0833, 2021). A site's number counts its element's sites in the structure's order."], "caution": "Some of these results are doubtful; see the notes after them.", "structure": {"cell": {"a": 7.377, "b": 4.363, "c": 7.978, "beta": 106.2}, "sites": [["Ca", "2e", 0.1931, 0.25, 0.1758], ["Mg", "2e", 0.092, 0.25, 0.6452], ["Mg", "2e", 0.6505, 0.25, 0.4743], ["Mg", "2e", 0.6577, 0.25, 0.1028], ["Ga", "2e", 0.4885, 0.25, 0.748]], "relaxed_in": "r²SCAN", "starting_structure": "a calculated one from the Alexandria database"}, "values": {"sites": {"Ca": {"Vzz_1e21_V_per_m2": 1.7, "asymmetry": 0.26, "isotope": "43Ca", "quadrupole_coupling_size_MHz": 1.68, "highest_NQR_line_MHz": 0.357}, "Mg1": {"Vzz_1e21_V_per_m2": -1.23, "asymmetry": 0.04, "isotope": "25Mg", "quadrupole_coupling_size_MHz": 5.94, "highest_NQR_line_MHz": 1.78}, "Mg2": {"Vzz_1e21_V_per_m2": -0.64, "asymmetry": 0.57, "isotope": "25Mg", "quadrupole_coupling_size_MHz": 3.08, "highest_NQR_line_MHz": 0.875}, "Mg3": {"Vzz_1e21_V_per_m2": -0.78, "asymmetry": 0.75, "isotope": "25Mg", "quadrupole_coupling_size_MHz": 3.77, "highest_NQR_line_MHz": 1.04}, "Ga": {"Vzz_1e21_V_per_m2": -2.5, "asymmetry": 0.25, "Vzz_axis": "along b", "isotope": "69Ga", "quadrupole_coupling_size_MHz": 10.3, "highest_NQR_line_MHz": 5.23}}}, "ground_state": {"method": "r²SCAN", "program": "dft", "energy_above_hull_meV_per_atom": 29, "magnetic_order": "none"}, "notes_on_the_results": {"notes": ["At Ga, a coarser mesh of k-points changes the gradient by 10%.", "By Löwdin's projections, Ga's p orbital along the axis of Vzz holds 1.28 electrons, and the two across it 1.25 each on average. These counts move charge from anions to cations, so they compare only between sites with like neighbours, and to about 0.03 electron. In our tests an imbalance of under 0.2 electron followed the gradient poorly.", "At Ca, Mg1, Mg2 and Mg3, a coarser mesh of k-points may change the gradient by up to a quarter, or by 0.04 × 10²¹ V/m² where it is small."]}, "run_times": {"this_property": ["r²SCAN single point with electric field gradients, 2 runs (10 atoms): 15 s (770 k-points) and 35 s (1,650 k-points) on 16 vCPUs (AMD EPYC).", "r²SCAN single point (10 atoms, 378 k-points): 13 s on 16 vCPUs (AMD EPYC).", "Together these used 17 vCPU-minutes."]}}